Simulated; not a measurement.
{"formula": "Cs3Bi2Br9", "space_group": "P-3m1", "property": "relaxed structure and ground state", "method": {"name": "RPBE", "program": "dft", "in_general": "The crystal is relaxed with density functional theory in a plane-wave PAW code, using RPBE, a GGA functional, with spin. DFT starts from a learned potential's guess (PET-MAD or PET-OMat) where that lies near the starting structure, and from the starting structure too where the guess goes far. A few collinear magnetic orders are tried wherever a moment survives, and the relaxation keeps the starting symmetry unless such an order lowers it. All this is at 0 K, for perfectly ordered crystals, without zero-point energy, spin–orbit coupling, a Hubbard U or long-range dispersion forces.", "caveats": ["Spin–orbit coupling, which is left out, may narrow this gap. In our tests on 266 insulators with bismuth, pooled over methods from PBE and r²SCAN to hybrids and G₀W₀, it took 0.45 eV off the gap in the median, and up to 1.7."]}, "structure": {"cell": {"a": 8.561, "c": 10.521}, "sites": [["Cs", "1a", 0, 0, 0], ["Cs", "2d", "1/3", "2/3", 0.3343], ["Bi", "2d", "1/3", "2/3", 0.8218], ["Br", "3e", 0.5, 0, 0], ["Br", "6i", 0.1768, 0.8232, 0.6767]], "relaxed_in": "RPBE", "starting_structure": "a measured one from the Crystallography Open Database", "before_relaxation": {"space_group": "P-3m1", "cell": {"a": 7.972, "c": 9.867}, "sites": [["Cs", "1a", 0, 0, 0], ["Cs", "2d", "1/3", "2/3", 0.3331], ["Bi", "2d", "1/3", "2/3", 0.8082], ["Br", "3e", 0.5, 0, 0], ["Br", "6i", 0.1676, 0.8324, 0.6606]]}}, "values": {"volume_Å3_per_atom": 47.7, "density_g_per_cm3": 3.82, "formation_energy_eV_per_atom": -1.276, "band_gap_eV": 2.83, "least_direct_gap_eV": 2.83, "magnetic_order": "none"}, "measured": ["Measured at an unlisted temperature: a = 7.972 Å and c = 9.867 Å (Lazarini, Acta Crystallographica B 33, 2961, 1977; COD 2106376). The relaxed volume is 23.0% larger. In the measured cell, the relaxed fractional coordinates put every atom within 0.21 Å of its measured place. One Bi atom's 6 nearest Br in the measured crystal lie at a mean of 2.85 Å, and in the relaxed one the same atoms lie at a mean of 2.94 Å. Either the calculation or the measurement may be at fault, since published coordinates are often much less sure than the cell."], "notes_on_the_results": {"notes": ["Relaxed Cs₃Bi₂Br₉: space group P-3m1, 14 atoms in the primitive cell, 47.70 Å³ per atom, 3.82 g/cm³", "Neighbours: Cs1 has 12 Br (6 at 4.28 and 6 at 4.29 Å) [CsBr₁₂ cuboctahedron]. Cs2 has 12 Br (6 at 4.28, 3 at 4.29 and 3 at 4.30 Å) [CsBr₁₂ cuboctahedron]. Bi has 6 Br (3 at 2.78 and 3 at 3.10 Å). Br1 has 2 Bi at 3.10 Å (180° apart) and 4 Cs (2 at 4.28 and 2 at 4.30 Å). Br2 has 1 Bi at 2.78 Å and 4 Cs (2 at 4.28 and 2 at 4.29 Å).", "Formation energy: −1.276 eV per atom, from bcc Cs (space group Im-3m), rhombohedral Bi (space group R-3m) and solid Br₂ (space group Cmce).", "Magnetism: no moments survive from a start with parallel spins.", "Band gap (RPBE): 2.83 eV, direct, at Γ. Spin–orbit coupling, which is left out, may narrow this gap. In our tests on 266 insulators with bismuth, pooled over methods from PBE and r²SCAN to hybrids and G₀W₀, it took 0.45 eV off the gap in the median, and up to 1.7."]}, "run_times": {"this_calculation": ["RPBE single point (14 atoms, 18 k-points, spin-polarised): 11 s on 4 vCPUs (AMD EPYC).", "RPBE relaxation, 2 runs (14 atoms, 18 k-points): 7 s (2 steps) and 18 s (10 steps) on 4 vCPUs (AMD EPYC).", "RPBE relaxation (14 atoms, 72 k-points, 2 steps): 7 s on 16 vCPUs (AMD EPYC).", "RPBE single point with band energies, 2 runs (14 atoms, 18 k-points): 6 s (bands at 4 k-points) and 19 s (bands at 35 k-points) on 4 vCPUs (AMD EPYC).", "Together these used 5.9 vCPU-minutes."]}}